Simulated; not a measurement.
{"material": "amorphous Ta₅₀Bi₃₄Ti₁₆ oxide", "nominal_atomic_percent": {"Bi": 11.04, "O": 67.53, "Ta": 16.23, "Ti": 5.19}, "how_its_cells_were_made": "The learned potential PET-MAD-S 1.6 cooled 6 melts of about 101 atoms (starting temperature 4100 to 4500 K) at 91 to 99 K/ps, with its pressure corrected to DFT's, to 45% of their starting temperature, and then to 300 K in a few ps. VASP, in r²SCAN+rVV10 without spin, then relaxed each glass's atoms and volume at 0 K. Springs kept the hot anions from pairing. So fast a quench leaves more disorder than a real glass has, and the composition may really crystallise or unmix.", "cell": "Number 2 of 6. One cell's values scatter about the glass's.", "atoms_in_the_cell": {"Bi": 12, "O": 68, "Ta": 16, "Ti": 5}, "structure": {"method": "A learned potential's quench, last relaxed in r²SCAN+rVV10 by our DFT code.", "cubic_cell_side_angstrom": 11.41, "positions_angstrom": {"Bi": [[4.46, 1.87, 5.92], [7.39, 0.22, 11.13], [3.17, 4.47, 3.04], [8.84, 10.43, 3.09], [9.56, 10.11, 7.59], [6.15, 4.07, 0.01], [11.31, 2.01, 3.08], [1.95, 9.18, 9.59], [0.57, 8.88, 4.36], [5.13, 7.58, 4.38], [10.99, 7.83, 0.41], [2.8, 1.63, 0.85]], "O": [[5.71, 4.01, 5.53], [5.89, 5.54, 3.08], [6.02, 0.22, 9.54], [0.62, 1.88, 5.47], [11.03, 3.91, 7.25], [0.95, 2.7, 9.55], [5.97, 8.94, 2.91], [3.32, 10.49, 10.56], [10.94, 5.72, 10.58], [11.18, 0.92, 8.08], [2.83, 3.42, 4.94], [3.08, 4.28, 10.43], [8.03, 3.72, 6.83], [10.55, 3.86, 2.12], [0.87, 0.66, 1.43], [9.47, 5.75, 6.76], [2.17, 10.94, 8.1], [2.08, 8.41, 6.69], [8.82, 1.66, 8.5], [5.46, 1.04, 4.22], [7.04, 3.02, 3.19], [6.69, 3.5, 9.5], [4.4, 3.52, 7.9], [0.45, 9.9, 11.15], [6.4, 5.76, 7.91], [1.85, 2.89, 2.33], [5.07, 6.5, 10.17], [6.43, 2.01, 0.5], [10.88, 10.46, 3.57], [3.65, 8.88, 1.35], [4.66, 9.39, 5.36], [8.96, 4.81, 4.19], [4.28, 0.29, 1.82], [8.16, 4.52, 0.38], [4.12, 9.22, 8.41], [6.17, 9.81, 0.06], [0.43, 6.66, 8.11], [4.46, 2.9, 2.0], [8.97, 6.87, 8.83], [7.21, 6.35, 5.42], [10.61, 7.21, 4.13], [10.5, 2.6, 0.0], [9.57, 0.71, 1.97], [10.04, 6.15, 1.57], [3.11, 7.52, 3.61], [2.95, 6.96, 9.0], [9.31, 2.17, 5.43], [8.91, 8.48, 6.44], [9.59, 9.69, 1.15], [11.24, 10.35, 6.34], [2.17, 2.16, 7.26], [10.12, 0.41, 10.42], [8.35, 11.23, 6.39], [6.51, 8.21, 7.79], [3.58, 6.05, 1.2], [4.49, 0.01, 7.2], [1.23, 5.76, 2.65], [4.14, 6.74, 6.83], [1.84, 7.34, 11.31], [6.82, 0.01, 2.02], [0.83, 8.36, 2.13], [1.63, 5.69, 5.68], [11.35, 4.15, 4.64], [9.72, 3.96, 9.5], [2.12, 4.6, 7.78], [2.33, 11.01, 5.5], [3.6, 1.64, 9.6], [6.35, 1.9, 7.05]], "Ta": [[7.89, 7.05, 7.09], [4.26, 11.35, 9.12], [5.88, 1.66, 2.54], [10.79, 11.18, 0.63], [5.16, 9.96, 1.58], [6.92, 4.69, 4.28], [10.39, 5.64, 8.58], [9.98, 4.42, 0.28], [10.51, 2.15, 9.47], [1.0, 0.48, 6.71], [10.89, 5.6, 3.24], [6.21, 3.87, 7.75], [1.42, 3.74, 6.13], [3.39, 9.82, 6.59], [9.67, 3.99, 5.82], [3.3, 6.1, 10.71]], "Ti": [[2.64, 3.12, 8.89], [2.21, 6.56, 7.15], [2.51, 7.54, 1.91], [5.01, 7.26, 8.34], [8.15, 1.57, 6.84]]}}, "density": {"method": "The volume that VASP's r²SCAN+rVV10 gave after the learned potential's quench.", "known_error": "It was 4% from the measured density (root mean square) in 45 oxide glasses and dense films.", "g_per_cm3": 7.52}, "thermal_conductivity": {"method": "Calculated by the harmonic theory of Allen and Feldman, in r²SCAN+rVV10 without spin, by our plane-wave PAW DFT code. That relaxed the cell's atoms again at its volume, to 0.003 eV/Å, and found its force constants by perturbation theory, at 500 eV and Γ. They were interpolated to 4×4×4 wavevectors, with the long-ranged forces of the Born charges. A mode's diffusivity sums its couplings to the others by the heat flux, and we gave that sum's delta function a Gaussian's standard deviation of 1 meV, which is four spacings of the lower half of the modes. The modes have Bose–Einstein statistics, and the structure is frozen at every temperature. Anharmonicity, the long free paths of sound waves, any electrons' heat and a film's interfaces are left out.", "known_error": "It usually reads low, and it failed its check on films. For about 55 bulk oxide glasses at room temperature, it gave a median 0.8 of the measured value, and 0.65 to 1.1 for eight in ten. About a quarter of those were measured as diffusivities, which we multiplied by our own heat capacities. For 19 oxide and nitride films the median was 0.8 too, but that range was 0.5 to 1.6, and it predicted the changes between one laboratory's films no better than assuming none. In–Zn and In–Ga–Zn oxides read 0.45 to 0.75, and no oxide of Hf or Zr could be checked. Other temperatures are nearly unchecked, and the cold values can be much lower still, as Si₃N₄'s was at 100 K.", "cautions": ["Some of these results are doubtful; see the notes after them."], "at_300_k_w_per_m_k": 0.603, "along_x_y_and_z_at_300_k_w_per_m_k": [0.588, 0.645, 0.574], "by_temperature_w_per_m_k": {"100 K": 0.308, "150 K": 0.415, "200 K": 0.497, "250 K": 0.558, "300 K": 0.603, "400 K": 0.66, "500 K": 0.692, "600 K": 0.712}, "notes_on_the_results": {"cautions": ["In this cell, some interpolated modes away from Γ are imaginary, and are left out."]}}, "dielectric_response": {"method": "Perturbation theory in r²SCAN+rVV10 by our DFT code, on a shifted 2×2×2 mesh, with the ions' part from the harmonic modes at Γ. One soft mode can dominate that part in a cell.", "known_error": "These weren't themselves checked against measurements. In 356 oxide cells both constants were a median 2% above those of a method in VASP, whose static constant erred by about 25% against measured oxides. That one was 1.6 to 1.8 times too high for five of nine films with much La or Zr, and only 0.4 to 0.6 of the four highest measured constants, those of Nb₂O₅, SrTa₂O₆, LaLuO₃ and a bismuth borate.", "electronic_dielectric_constant": 4.62, "static_dielectric_constant": 25.9, "mean_born_charges_e": {"Bi": 4.34, "O": -2.52, "Ta": 5.83, "Ti": 5.15}}, "run_times": ["r²SCAN+rVV10 relaxation, perturbation theory with a field and Allen–Feldman sums in our DFT code (101 atoms): 733 s on 16 vCPUs (AMD EPYC)."]}